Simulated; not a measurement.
{"material": "amorphous SiO₂/largely crystalline HfO₂ with an oxide layer of 75% Ta and 25% Li", "family": "dipole layers between amorphous silica and largely crystalline hafnia", "design": {"dopant": "Li", "codopant": "Ta", "share": 75}, "added_cations_1e14_per_cm2": {"Li": 1.81, "Ta": 5.44}, "method": "Learned potentials made this structure. NEP89 quenched the two films, and PET-MAD relaxed them, and then, with every mass set to 25 u, melted the middle of the stack at 5000 K, held it at 3200 K for 4.5 ps, cooled it to 1400 K in 9 ps and then to 100 K, and relaxed it. r²SCAN at 500 eV (PAW, Γ point, dipole correction) then relaxed it for up to 12 steps, towards 0.12 eV/Å. Atoms tagged 0 stayed where the potentials put them, and those tagged 2 moved as one body. The undoped stacks' and crystalline oxides' values were calculated beforehand in the DFT code, with the same PAW files. A threshold shift is the vacuum step of a blank, which is the same stack with a layer of HfO₂, less this stack's.", "check_against_measurements": "This method missed its check: for six elements, differences between mean shifts were 0.32 V off, where 0.25 was allowed and predicting no change gives 0.44. That supports a large change's direction, and not its size. The other quantities are unchecked. No measured shift was compared for Li.", "limits": "There is no silicon channel, gate metal or fixed charge, and the layer was put at the interface by hand. The potentials have no explicit long-range electrostatics. PET-MAD's energies favour large dipoles more than r²SCAN's do, so it probably exaggerates differences between layers. The slab's free faces can set its gap. The melt's height is fixed by an assumed volume for each oxide, which the added thickness mostly repeats.", "note": "This is one small glass. Its step scatters from glass to glass by 0.6 to 1.2 V, depending on the layer, so only the mean of many is a prediction. A state's shares are as the DFT code divides it among the atoms, and another division would give other shares.", "zero_of_the_shifts": "The blank only adds HfO₂ to HfO₂, which should shift nothing, yet its vacuum step lies 0.26 ± 0.05 V from that of the stack with no layer, for an unknown cause. So the zero of these shifts is unsure by about that much, and those from the blank were mostly more negative than the measured ones.", "threshold_shift_of_all_cells_V": {"mean": -0.517, "standard_error": 0.08, "cells": 126, "mean_from_the_stack_with_no_layer": -0.257}, "r2SCAN": {"vacuum_step_hafnia_less_silica_eV": -0.921, "slab_gap_eV": 3.706, "highest_filled_state_shares": {"Si": 0.0, "O": 0.95, "Hf": 0.05, "Ta": 0.0, "Li": 0.0}, "lowest_empty_state_shares": {"Si": 0.01, "O": 0.35, "Hf": 0.03, "Ta": 0.61, "Li": 0.0}, "threshold_shift_V": -0.623, "largest_force_left_eV_per_angstrom": 0.061, "dopants": {"Li": {"effective_coordination_number": 3.33, "oxygen_bond_angstrom": 1.93, "share_of_its_oxygens_on_Si": 0.0, "share_of_its_oxygens_on_Hf": 1.0}, "Ta": {"effective_coordination_number": 5.11, "oxygen_bond_angstrom": 1.943, "share_of_its_oxygens_on_Si": 0.23, "share_of_its_oxygens_on_Hf": 0.62}}, "Si_O_Si_bridges": 44, "oxygens_on_one_Si": 8, "O_O_bonds": 0}, "structure_from_the_learned_potentials": {"cell_angstrom": [10.5, 10.5, 29.0], "elements": "Si O Si Si Si O O O O Si O O Si O O O O O Si O O Si O O Si Si O Si O Si O O O O Si O O Si O Si O O O Si Si O Si Si Si O Si O O O Si O O O O O O O O Si O O O O O Si O O Hf O Hf O O O O O O Hf O O O Hf Hf O Hf O O Hf Hf Hf O O Hf O Hf O O Hf Hf Hf O Hf O O O Hf O O Hf Hf Hf O O O O O O Hf O O Hf O O O O O O O O O O Hf O O Hf Hf O O O O O O O Ta Li O O Li O O O O Ta O O O O Ta Ta O Ta O O Ta", "tags": "000010011100010000011100110110011101101110000110110000111001101111001000221212122212212122222111211121122122221122122121122111222221111112111111111111111111111111111111", "positions_angstrom": [[8.664, 9.329, 6.199], [10.185, 8.838, 6.138], [7.684, 6.596, 6.052], [7.259, 2.282, 8.478], [7.624, 7.887, 11.748], [2.057, 10.131, 6.12], [5.978, 1.662, 7.684], [2.264, 5.889, 11.12], [4.236, 7.348, 11.851], [2.775, 2.36, 9.078], [9.453, 3.037, 5.205], [3.985, 9.291, 7.595], [4.941, 5.082, 6.225], [9.968, 10.098, 10.019], [10.035, 4.465, 7.454], [1.264, 8.725, 8.183], [8.048, 9.364, 7.719], [1.68, 3.224, 8.251], [7.469, 8.053, 8.518], [3.71, 9.81, 12.532], [3.542, 7.307, 9.329], [2.11, 9.61, 12.236], [6.226, 5.941, 5.709], [8.746, 0.332, 5.588], [5.207, 4.333, 9.139], [3.717, 6.401, 10.662], [8.416, 2.32, 7.362], [9.154, 0.939, 10.625], [4.172, 3.118, 9.197], [5.539, 1.998, 6.138], [4.389, 0.881, 5.868], [10.358, 5.796, 12.225], [0.186, 7.513, 10.25], [7.967, 1.376, 9.614], [3.386, 0.126, 6.909], [2.365, 2.083, 10.638], [0.321, 4.925, 9.835], [2.026, 5.938, 6.072], [8.634, 8.538, 12.792], [4.77, 8.872, 11.757], [6.712, 3.691, 9.118], [6.88, 1.986, 5.215], [7.811, 8.13, 5.45], [4.512, 8.522, 8.896], [0.859, 4.606, 8.368], [10.342, 2.029, 10.89], [1.206, 1.912, 11.755], [1.22, 8.806, 6.562], [0.679, 6.104, 10.87], [4.849, 5.266, 10.42], [9.922, 4.499, 5.825], [8.8, 5.603, 5.43], [1.813, 5.718, 7.673], [5.887, 7.891, 8.377], [1.602, 8.054, 14.702], [1.228, 2.918, 13.074], [6.281, 8.72, 12.343], [4.932, 5.23, 7.828], [3.539, 5.602, 5.606], [1.934, 9.356, 10.639], [1.332, 0.492, 12.542], [0.9, 5.006, 5.309], [4.854, 9.401, 10.221], [0.659, 8.973, 9.703], [7.786, 8.063, 10.133], [7.573, 6.29, 12.165], [4.967, 3.49, 5.914], [1.839, 7.519, 5.819], [1.497, 8.377, 13.091], [8.409, 1.913, 5.791], [7.998, 6.759, 7.666], [3.024, 1.074, 8.153], [6.318, 5.245, 22.269], [7.43, 3.495, 21.979], [7.536, 8.776, 18.156], [10.151, 10.492, 21.781], [5.59, 9.773, 17.754], [7.76, 1.746, 23.793], [8.832, 5.459, 19.699], [4.952, 1.742, 23.745], [10.15, 3.488, 21.777], [3.654, 10.492, 23.368], [6.092, 5.196, 20.071], [2.182, 10.491, 21.976], [7.432, 10.497, 21.979], [5.332, 0.076, 19.63], [1.066, 1.742, 22.258], [8.816, 7.056, 17.507], [1.068, 8.742, 22.261], [2.51, 8.743, 23.791], [2.509, 1.745, 23.784], [8.906, 3.492, 23.366], [1.068, 5.241, 22.259], [2.098, 10.208, 19.236], [6.324, 7.044, 18.224], [6.237, 8.759, 20.153], [6.319, 8.746, 22.267], [0.911, 1.202, 20.054], [10.304, 6.794, 19.593], [6.177, 3.6, 18.024], [4.902, 10.495, 21.785], [4.788, 7.244, 19.624], [2.776, 5.382, 17.45], [8.905, 10.494, 23.368], [7.762, 5.243, 23.795], [2.893, 1.898, 17.136], [10.204, 1.743, 23.737], [4.952, 5.244, 23.744], [2.18, 6.992, 21.977], [6.316, 1.745, 22.268], [3.829, 7.384, 17.448], [5.821, 8.426, 15.497], [3.654, 6.991, 23.369], [3.652, 3.492, 23.368], [7.509, 5.346, 18.248], [10.149, 6.991, 21.777], [4.952, 8.742, 23.741], [3.713, 9.011, 19.713], [2.509, 5.242, 23.79], [3.627, 1.175, 19.109], [0.895, 6.33, 17.769], [8.908, 6.993, 23.369], [7.762, 8.749, 23.794], [2.902, 10.222, 17.229], [4.839, 3.626, 19.658], [4.294, 5.001, 16.086], [4.901, 6.993, 21.784], [10.204, 5.24, 23.734], [4.901, 3.492, 21.785], [2.181, 3.494, 21.972], [10.204, 8.738, 23.737], [8.778, 6.66, 14.793], [0.912, 8.786, 20.112], [9.303, 4.588, 17.182], [5.943, 1.918, 20.169], [10.159, 0.078, 16.058], [0.558, 9.012, 15.472], [7.43, 6.996, 21.984], [7.568, 9.174, 14.458], [9.629, 10.362, 19.774], [4.481, 2.135, 16.164], [10.226, 4.683, 14.737], [0.186, 10.372, 18.035], [8.952, 8.485, 19.604], [8.322, 9.489, 16.411], [6.663, 0.396, 14.108], [9.501, 2.177, 15.231], [0.678, 3.055, 14.902], [10.07, 4.021, 20.019], [1.321, 1.379, 15.806], [8.354, 1.01, 12.046], [5.642, 6.553, 16.149], [9.087, 0.073, 14.312], [8.44, 3.622, 13.084], [7.817, 0.182, 19.017], [3.119, 8.529, 15.054], [8.033, 1.684, 13.823], [1.285, 6.584, 15.271], [6.737, 2.84, 14.813], [3.684, 5.612, 19.281], [6.899, 5.211, 16.211], [5.737, 3.717, 16.129], [9.993, 6.057, 16.322], [1.809, 3.789, 16.264], [4.252, 8.93, 16.517], [3.251, 3.529, 18.299], [0.937, 5.325, 20.227], [8.878, 5.414, 13.29]]}, "structure_after_r2SCAN": {"cell_angstrom": [10.5, 10.5, 29.0], "elements": "Si O Si Si Si O O O O Si O O Si O O O O O Si O O Si O O Si Si O Si O Si O O O O Si O O Si O Si O O O Si Si O Si Si Si O Si O O O Si O O O O O O O O Si O O O O O Si O O Hf O Hf O O O O O O Hf O O O Hf Hf O Hf O O Hf Hf Hf O O Hf O Hf O O Hf Hf Hf O Hf O O O Hf O O Hf Hf Hf O O O O O O Hf O O Hf O O O O O O O O O O Hf O O Hf Hf O O O O O O O Ta Li O O Li O O O O Ta O O O O Ta Ta O Ta O O Ta", "tags": "000010011100010000011100110110011101101110000110110000111001101111001000221212122212212122222111211121122122221122122121122111222221111112111111111111111111111111111111", "positions_angstrom": [[8.664, 9.329, 6.199], [10.185, 8.838, 6.138], [7.684, 6.596, 6.052], [7.259, 2.282, 8.478], [7.718, 7.903, 11.706], [2.057, 10.131, 6.12], [5.978, 1.662, 7.684], [2.345, 5.887, 11.164], [4.342, 7.403, 11.837], [2.804, 2.378, 9.053], [9.453, 3.037, 5.205], [3.985, 9.291, 7.595], [4.941, 5.082, 6.225], [9.996, 10.095, 9.966], [10.035, 4.465, 7.454], [1.264, 8.725, 8.183], [8.048, 9.364, 7.719], [1.68, 3.224, 8.251], [7.469, 8.053, 8.518], [3.845, 9.914, 12.45], [3.55, 7.315, 9.356], [2.25, 9.708, 12.146], [6.226, 5.941, 5.709], [8.746, 0.332, 5.588], [5.233, 4.346, 9.138], [3.784, 6.422, 10.692], [8.416, 2.32, 7.362], [9.206, 0.939, 10.565], [4.199, 3.134, 9.159], [5.539, 1.998, 6.138], [4.389, 0.881, 5.868], [10.418, 5.851, 12.199], [0.31, 7.55, 10.276], [7.989, 1.364, 9.585], [3.386, 0.126, 6.909], [2.436, 2.12, 10.613], [0.376, 4.956, 9.841], [2.026, 5.938, 6.072], [8.819, 8.582, 12.626], [4.893, 8.925, 11.72], [6.734, 3.698, 9.11], [6.88, 1.986, 5.215], [7.811, 8.13, 5.45], [4.512, 8.522, 8.896], [0.859, 4.606, 8.368], [10.409, 2.018, 10.825], [1.268, 1.953, 11.707], [1.22, 8.806, 6.562], [0.772, 6.129, 10.872], [4.902, 5.278, 10.424], [9.922, 4.499, 5.825], [8.8, 5.603, 5.43], [1.813, 5.718, 7.673], [5.887, 7.891, 8.377], [1.923, 8.071, 14.551], [1.318, 3.001, 12.974], [6.411, 8.788, 12.257], [4.932, 5.23, 7.828], [3.539, 5.602, 5.606], [2.013, 9.482, 10.555], [1.442, 0.552, 12.513], [0.9, 5.006, 5.309], [4.909, 9.432, 10.175], [0.715, 9.007, 9.699], [7.852, 8.016, 10.092], [7.629, 6.336, 12.211], [4.967, 3.49, 5.914], [1.839, 7.519, 5.819], [1.709, 8.426, 12.965], [8.409, 1.913, 5.791], [7.998, 6.759, 7.666], [3.024, 1.074, 8.153], [6.817, 5.328, 22.019], [7.929, 3.578, 21.728], [7.947, 8.803, 18.011], [10.65, 10.576, 21.531], [5.992, 9.802, 17.531], [8.26, 1.829, 23.542], [9.263, 5.532, 19.51], [5.451, 1.825, 23.494], [10.649, 3.571, 21.527], [4.153, 10.575, 23.117], [6.576, 5.213, 19.835], [2.681, 10.574, 21.725], [7.931, 10.58, 21.729], [5.798, 0.178, 19.382], [1.566, 1.825, 22.008], [9.224, 7.133, 17.386], [1.567, 8.825, 22.01], [3.009, 8.826, 23.54], [3.008, 1.828, 23.534], [9.405, 3.575, 23.115], [1.567, 5.324, 22.009], [2.549, 10.289, 19.037], [6.728, 7.076, 18.003], [6.697, 8.825, 19.902], [6.818, 8.829, 22.017], [1.388, 1.309, 19.81], [10.717, 6.887, 19.371], [6.551, 3.631, 17.797], [5.401, 10.578, 21.534], [5.211, 7.344, 19.404], [3.132, 5.438, 17.364], [9.404, 10.578, 23.117], [8.262, 5.326, 23.545], [3.199, 1.989, 16.959], [10.703, 1.826, 23.487], [5.452, 5.327, 23.493], [2.68, 7.075, 21.727], [6.815, 1.828, 22.018], [4.188, 7.474, 17.319], [6.174, 8.413, 15.323], [4.154, 7.074, 23.119], [4.151, 3.575, 23.118], [7.929, 5.38, 18.072], [10.648, 7.074, 21.527], [5.451, 8.825, 23.49], [4.167, 9.107, 19.528], [3.008, 5.325, 23.539], [4.095, 1.25, 18.875], [1.295, 6.486, 17.546], [9.407, 7.076, 23.118], [8.261, 8.832, 23.544], [3.293, 10.303, 17.011], [5.256, 3.683, 19.448], [4.602, 5.112, 15.964], [5.4, 7.076, 21.534], [10.703, 5.324, 23.484], [5.4, 3.576, 21.535], [2.68, 3.577, 21.722], [10.703, 8.821, 23.486], [9.073, 6.838, 14.708], [1.372, 8.859, 19.871], [9.715, 4.679, 17.047], [6.422, 2.002, 19.933], [10.519, 0.123, 15.894], [0.909, 9.009, 15.383], [7.929, 7.079, 21.734], [7.945, 9.155, 14.394], [10.047, 10.475, 19.553], [4.725, 2.262, 15.935], [10.392, 4.753, 14.627], [0.599, 10.468, 17.836], [9.394, 8.595, 19.437], [8.725, 9.54, 16.278], [6.971, 0.375, 14.155], [9.749, 2.216, 15.198], [0.887, 3.134, 14.833], [10.56, 4.112, 19.759], [1.642, 1.452, 15.597], [8.416, 1.006, 11.977], [6.006, 6.601, 15.984], [9.442, 0.109, 14.14], [8.652, 3.635, 13.018], [8.228, 0.256, 18.791], [3.454, 8.501, 14.889], [8.28, 1.678, 13.763], [1.576, 6.575, 15.008], [6.967, 2.856, 14.662], [4.172, 5.655, 19.115], [7.269, 5.245, 15.968], [6.03, 3.804, 15.956], [10.371, 6.162, 16.137], [2.054, 3.874, 16.163], [4.614, 8.981, 16.328], [3.589, 3.586, 18.155], [1.419, 5.425, 19.944], [8.98, 5.446, 13.282]]}, "run_times": ["melt and quench of 2 cells with the learned potential PET-MAD, 64 runs (168 atoms): 2,199 to 11,601 s each on 4 vCPUs (AMD EPYC, Intel Xeon).", "r²SCAN relaxation, 127 runs (168 atoms): 124 to 690 s each on 16 vCPUs (AMD EPYC, Intel Xeon).", "HSE06 single point, 4 runs (168 atoms): 436 to 1,161 s each on 16 vCPUs (AMD EPYC, Intel Xeon)."]}